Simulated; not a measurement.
{"formula": "LiOH", "space_group": "P4/nmm", "property": "electronic permittivity and Born charges", "method": {"name": "HSE06 perturbation theory, with the ions held, on the structure from r²SCAN+rVV10", "program": "dft", "known_error": "In our tests of HSE06 on 19 crystals without moments, the electronic permittivity was typically 2% from the measured one, and at worst 35% too low, but no tested crystal was molecular or hydrogen-bonded."}, "notes": ["The indices and the reflectance, at normal incidence, hold well below the gap and above the vibrations, and the polarisability is by Clausius and Mossotti's relation. A single permittivity is a mean over directions, and the single index and the reflectance follow from the mean electronic permittivity. The principal indices are listed lowest first, and the birefringence is their spread.", "Tensors have x along a and y in the plane of a and b, and a Born tensor is that of the atom at its site's listed position, with a row for each direction of the field.", "The structure's stability wasn't tested in HSE06.", "The remaining notes are on the crystal's structure and ground state.", "A real form can lie above another if it is made at high pressure or temperature. DFT can also misrank two forms, as r²SCAN puts rutile above anatase, and hcp Co above bcc.", "The gap in r²SCAN+rVV10 is typically 20 to 30% too narrow, by our tests."], "structure": {"origin_choice": 2, "cell": {"a": 3.497, "c": 4.17}, "sites": [["Li", "2a", 0.75, 0.25, 0], ["O", "2c", 0.25, 0.25, 0.2028], ["H", "2c", 0.25, 0.25, 0.4332]], "relaxed_in": "r²SCAN+rVV10", "starting_structure": "a measured one from the Crystallography Open Database"}, "values": {"electronic_permittivity": 2.16, "refractive_index": 1.47, "principal_refractive_indices": [1.457, 1.477, 1.477], "birefringence": 0.02, "reflectance_below_the_gap": 0.036, "electronic_polarisability_Å3_per_formula_unit": 1.7, "electronic_permittivity_tensor": [[2.18, 0, 0], [0, 2.18, 0], [0, 0, 2.12]], "born_charges_e": [{"site": "Li", "mean": 0.94, "tensor": [[0.97, 0, 0], [0, 0.97, 0], [0, 0, 0.89]]}, {"site": "O", "mean": -1.27, "tensor": [[-1.37, 0, 0], [0, -1.37, 0], [0, 0, -1.06]]}, {"site": "H", "mean": 0.33, "tensor": [[0.4, 0, 0], [0, 0.4, 0], [0, 0, 0.17]]}]}, "measured": ["Measured: refractive index 1.464 (at 589 nm).", "Measured: refractive index 1.46 (at 589 nm).", "Measured: refractive index 1.464."], "ground_state": {"method": "r²SCAN+rVV10", "program": "dft", "energy_above_hull_meV_per_atom": 7, "magnetic_order": "none"}, "notes_on_the_results": {"notes": ["The remaining notes are on the crystal's structure and ground state.", "Its volume ends 6% smaller than in the measured structure from which it began. The calculation leaves out thermal and zero-point expansion.", "The crystal lies 7 meV per atom above another structure of this formula, one from our own calculations in space group P4_2/mbc."]}, "run_times": {"this_property": ["HSE06 single point (6 atoms, 54 k-points): 5 s on 16 vCPUs (AMD EPYC).", "HSE06 DFPT permittivity and Born charges with their ground state (6 atoms, 54 k-points, further k-points of its own for the field's response): 10 s on 16 vCPUs (AMD EPYC).", "Together these used 4.0 vCPU-minutes."]}}